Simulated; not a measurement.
{"formula": "Mg4Ir", "space_group": "I4/m", "property": "Bader charges", "method": {"name": "r²SCAN, with Bader's analysis of the density", "program": "our DFT code", "known_error": "In our tests on over 100 crystals, our DFT code's and VASP's mean charges of an element differed by 0.01 e in the median, and by about 0.3 e at most, in perchlorates, where our DFT code's match a calculation with all the electrons."}, "notes": ["A Bader charge is not an oxidation state: in a salt it's usually smaller, and in an alloy it also counts how the atoms share the space.", "Our own script averages the atoms' charges, and gives any maximum of the density on a bond between two like atoms of a non-metal or metalloid to those atoms.", "Electrons between the atoms, as in an electride, count as an atom's unless the density has a maximum there.", "The values leave out spin–orbit coupling."], "values": {"mean_charges_e": {"Mg": 1.41, "Ir": -5.63}, "mean_basin_volumes_Å3": {"Mg": 7.3, "Ir": 59.7}}, "structure": {"cell": {"a": 6.464, "c": 4.259}, "sites": [["Mg", "8h", 0.2136, 0.3871, 0], ["Ir", "2a", 0, 0, 0]], "relaxed_in": "r²SCAN", "starting_structure": "a calculated one from the Alexandria database"}, "ground_state": {"method": "r²SCAN", "program": "our DFT code", "energy_above_hull_meV_per_atom": 83, "magnetic_order": "none"}, "run_times": {"this_property": ["Our DFT code, r²SCAN single point with Bader charges (5 atoms, 1,215 k-points): 12 s on 4 vCPUs (AMD EPYC)."]}}